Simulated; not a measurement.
{"formula": "CsZnCl3", "space_group": "C2/m", "property": "electric field gradients and quadrupole couplings", "method": {"name": "r²SCAN+rVV10", "program": "dft", "known_error": "In our tests on 74 crystals, 83 quadrupole couplings of various elements lay typically 10% from the measured ones, and within 25% four times in five, though small ones can be far off."}, "notes": ["The gradients are for atoms at rest. Vzz is the tensor's principal value of largest size. A coupling is the size of eQVzz/h, for the isotope's tabulated quadrupole moment Q (Stone, IAEA, INDC(NDS)-0833, 2021). A site's number counts its element's sites in the structure's order.", "The remaining notes are on the crystal's structure and ground state.", "The gap of a halide in r²SCAN+rVV10 is typically 25 to 35% too narrow, by our tests."], "caution": "The crystal's structure or ground state is in some doubt; see the notes after the results.", "structure": {"cell": {"a": 11.266, "b": 9.698, "c": 5.467, "beta": 90.75}, "sites": [["Cs", "4i", 0.1802, 0, 0.271], ["Zn", "4g", 0, 0.3365, 0], ["Cl", "4i", 0.3927, 0, 0.777], ["Cl", "8j", 0.1167, 0.2121, 0.7634]], "relaxed_in": "r²SCAN+rVV10", "starting_structure": "a calculated one from the Open Quantum Materials Database"}, "values": {"sites": {"Cs": {"Vzz_1e21_V_per_m2": 4.49, "asymmetry": 0.72, "isotope": "133Cs", "quadrupole_coupling_size_MHz": 0.373, "highest_NQR_line_MHz": 0.075}, "Zn": {"Vzz_1e21_V_per_m2": 4.52, "asymmetry": 0.7, "isotope": "67Zn", "quadrupole_coupling_size_MHz": 13.3, "highest_NQR_line_MHz": 3.71}, "Cl1": {"Vzz_1e21_V_per_m2": -9.94, "asymmetry": 0.11, "Vzz_axis": "at 89° to its shortest bond (to Zn)", "isotope": "35Cl", "quadrupole_coupling_size_MHz": 19.6, "highest_NQR_line_MHz": 9.84}, "Cl2": {"Vzz_1e21_V_per_m2": 11.7, "asymmetry": 0.16, "Vzz_axis": "towards a neighbouring Zn", "isotope": "35Cl", "quadrupole_coupling_size_MHz": 23.1, "highest_NQR_line_MHz": 11.6}}}, "ground_state": {"method": "r²SCAN+rVV10", "program": "dft", "energy_above_hull_meV_per_atom": 12, "magnetic_order": "none"}, "notes_on_the_results": {"notes": ["By Löwdin's projections, Cl1's p orbital along the axis of Vzz holds 1.94 electrons, and the two across it 1.83 each on average; Cl2's p orbital along the axis of Vzz holds 1.77 electrons, and the two across it 1.90 each on average. These counts move charge from anions to cations, so they compare only between sites with like neighbours, and to about 0.03 electron. In our tests an imbalance of under 0.2 electron followed the gradient poorly.", "The remaining notes are on the crystal's structure and ground state.", "The crystal lies 12 meV per atom above another structure of this formula, one from our own calculations in space group Pnma."]}, "run_times": {"this_property": ["r²SCAN+rVV10 single point with electric field gradients (10 atoms, 128 k-points): 12 s on 16 vCPUs (Intel Xeon).", "r²SCAN+rVV10 single point (10 atoms, 128 k-points): 11 s on 16 vCPUs (Intel Xeon).", "Together these used 6.1 vCPU-minutes."]}}